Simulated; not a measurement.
{"film": "amorphous Zn₂SiO₄", "guest": "Re", "charge": "+4", "method": "Plane-wave PAW DFT in our DFT code, at Γ, in fixed periodic cells with one added atom of the guest. Many starts were proposed by a learned potential, and r²SCAN found every structure here, with a cutoff of 330 eV, coarse grids and a held total spin. Energies are single points at those structures, with a free spin and the program's search for lower electronic states, in r²SCAN, r²SCAN+rVV10 and PBEsol at 570 eV, and in HSE06 and DD-PBE0 at 510 eV. (The cutoffs are smooth, and the program's warnings quote their upper ends, 10% higher.) Another method may prefer another site, spin or path than r²SCAN's. DD-PBE0 is PBE0 with 1/ε∞ of exact exchange, here 0.32. A full shell with a wide gap was tested for a magnetic state only in r²SCAN. There is no spin–orbit coupling, and no thermal or zero-point term. A cell's highest filled and lowest empty Kohn–Sham levels are given where they lie at the guest, shifted for its images, which can put them outside the gap.", "cells": "The film is modelled by 5 periodic cells, with no surface, which were chosen from 8 for a low energy and a wide gap. They were quenched from the melt, with springs to keep hot anions from pairing: 5 by the learned potential NEP89, under 1 GPa, at a median of about 8 K/ps. The learned potential PET-MAD-S 1.6 then annealed each briefly and kept whichever of 320 or more local disturbances lowered it, and r²SCAN+rVV10 relaxed it to zero stress. This record uses 2 of them.", "check_against_measurements": "This film and charge haven't been checked. In the method's main check, which it missed, singly charged ions' barriers in SiO₂ and As₂Se₃ were about a quarter too low. Six looser comparisons were from 56% too low to 31% too high, and four disputed or doubtful measurements were missed by factors of 2 to 9.", "known_errors": "Cells' barriers scatter by a median 21% of their mean. A missed chain leaves a barrier too high, and a missed site too low. Searched twice as hard from another seed, 11 barriers under 2.8 eV moved by a mean of 7% (37% at worst). Higher ones are usually too high: 11 moved by a mean of 12% (39% at worst), mostly downwards. The RPA, at r²SCAN's structures, differed from 113 full shells' barriers by a mean of 4%, and VASP's r²SCAN from 14 barriers by 1%. In cells four times as large, 9 barriers at charge +1 moved by a mean of 1.4%, and 3 other saddles weren't found again. Real films have rarer and deeper traps, and other defects, than a few small cells do.", "film_alone": {"atoms_in_a_cell": {"O": 64, "Si": 16, "Zn": 32}, "density_g_per_cm3": 4.56, "r²SCAN_permittivity_at_Γ_as_a_median_of_three_cells": {"static": 9.92, "optical": 3.15}, "gap_at_Γ_eV": {"r²SCAN": 2.85, "r²SCAN+rVV10": 2.79, "PBEsol": 2.27, "HSE06": 4.15, "DD-PBE0": 5.62}}, "definitions": "A cell's barrier is the highest top on the lowest chain of hops found that takes the guest from its lowest site to a site at least 10 Å away, and counts from the lowest site. The search, in r²SCAN, pulled the guest from the low sites in many directions, ran elastic bands between some of them, converged the saddles that mattered, and relaxed to both sides of each. The other methods were run only at the first site and r²SCAN's one or two highest tops, so they can miss their own highest. It's that atom's own barrier, with no field and no other defect. The charge is the whole cell's, and the barrier has no correction for its images. The film's strain energy is that of its atoms as they stand, with the guest taken away, over the untouched film. Its lasting change compares the last site with the first, each emptied and relaxed. Two of the film's atoms count as bonded up to 0.33 Å over their covalent radii's sum, unless both are Si, Ge, B or P and they share two or more N, O or C neighbours. A bond is listed as broken or made only if their distance also changes by over 0.5 Å, and a metal's contacts with metals, Si or Ge aren't listed.", "this_charge's_mean_energy_over_the_stablest_at_mid-gap_eV": {"r²SCAN": 0.0, "HSE06": 0.0}, "mean_barrier_eV": {"r²SCAN+rVV10": 5.52, "PBEsol": 5.21, "HSE06": 5.85, "DD-PBE0": 6.04}, "methods_spread_percent_of_r²SCAN's": 15, "methods_agree_on_the_cells'_order": true, "rates": {"about": "log₁₀ of the rate a second of such a move, from each method's mean barrier, with an assumed prefactor of 10¹³ a second, no field, and the film and the charge unchanged. An error of 0.2 eV is 1.5 powers of ten at 400 °C.", "100 °C": {"r²SCAN": -61.7, "r²SCAN+rVV10": -61.6, "PBEsol": -57.4, "HSE06": -66.0, "DD-PBE0": -68.6, "r²SCAN's_slowest_and_fastest_cells": [-72.1, -51.3]}, "400 °C": {"r²SCAN": -28.4, "r²SCAN+rVV10": -28.3, "PBEsol": -26.0, "HSE06": -30.8, "DD-PBE0": -32.2, "r²SCAN's_slowest_and_fastest_cells": [-34.2, -22.7]}}, "by_cell": {"cell 1": {"search": "10 paths that a learned potential proposed, 743 pulls and 26 bands met 637 sites and 79 converged saddles, in 48,712 force calls, of which the last 6,166 gained little or nothing. It had gone on from a lower site that was found after it first ended.", "barrier_eV": {"r²SCAN": 4.76, "r²SCAN+rVV10": 4.75, "PBEsol": 4.5, "HSE06": 5.01, "DD-PBE0": 5.21}, "r²SCAN": {"lowest_site": {"film's_bonds_changed": {"broken": {"Zn–O": 34}, "made": {"Zn–O": 28}}, "neighbours_Å": "O 1.99, O 2.00, O 2.00, O 2.01, O 2.07, O 2.10", "guest's_Bader_charge_e": 2.34, "cell's_moment_μB": 3.0, "guest's_Hirshfeld_moment_μB": 2.29, "highest_filled_level": {"over_the_film's_valence_edge_eV": -0.43, "share_on_the_guest": 0.55}, "film's_strain_energy_eV": 8.07, "atoms_within_3.6_Å_of_the_guest_xyz": "O 0.00 1.95 -0.41; O -1.57 -0.35 -1.18; O -0.29 -1.93 0.45; O 1.18 -0.59 -1.51; O -0.95 0.65 1.72; O 1.51 0.48 1.38; Si 0.44 1.10 2.49; Zn -1.40 -2.46 -1.28; Si -1.96 0.70 -2.39; Zn 1.20 0.78 -2.99; Si -0.83 -2.71 1.80; Si 0.98 2.97 -1.23; Si 2.46 -1.61 -1.64; Zn -1.81 2.94 -0.05; O -0.63 1.06 -3.26; Zn 3.25 -0.59 1.24"}, "highest_top": {"distance_from_the_lowest_site_Å": 6.4, "film's_bonds_changed_since_then": {"broken": {"Zn–O": 26}, "made": {"Zn–O": 27}}, "neighbours_Å": "O 1.94, O 1.96, O 2.00, O 2.12, O 2.20, O 2.53, O 2.70", "guest's_Bader_charge_e": 2.2, "cell's_moment_μB": 3.0, "guest's_Hirshfeld_moment_μB": 2.23, "highest_filled_level": {"over_the_film's_valence_edge_eV": 0.04, "share_on_the_guest": 0.53}, "film's_strain_energy_eV": 10.68, "atoms_within_3.6_Å_of_the_guest_xyz": "O 0.36 -1.66 -0.94; O -1.51 -0.57 1.11; O -1.04 0.45 -1.65; O 1.96 0.21 -0.80; O 0.99 0.92 1.74; O -0.66 2.43 -0.22; Si 1.64 -1.11 -1.81; O 1.15 -1.72 1.73; Zn -0.06 -0.57 2.79; Si -1.73 1.94 -1.34; Zn 2.97 -0.12 0.77; Zn -3.01 0.67 1.17; Zn 0.37 -3.39 0.79; Si 1.38 2.47 2.10; O 1.29 -0.54 -3.26; Zn -0.99 -0.91 -3.30; Zn 1.42 3.05 -1.18"}, "hops": [{"top_eV": 4.45, "top_is": "the highest point of a pull or a band, as no saddle converged", "neighbours_at_the_top_Å": "O 2.03, O 2.04, O 2.04, O 2.04, O 2.12, O 2.19", "next_site_eV": 1.65, "neighbours_there_Å": "O 1.98, O 2.00, O 2.03, O 2.06, O 2.07, O 2.15", "guest_moves_Å": 0.4, "film's_largest_move_Å": 2.1, "lesser_sites_passed": 2}, {"top_eV": 4.71, "neighbours_at_the_top_Å": "O 1.93, O 1.96, O 2.01, O 2.04, O 2.21", "next_site_eV": 2.08, "neighbours_there_Å": "O 1.93, O 1.98, O 2.00, O 2.03, O 2.04", "guest_moves_Å": 5.4, "film's_largest_move_Å": 4.6, "lesser_sites_passed": 6}, {"top_eV": 3.72, "top_is": "the highest point of a pull or a band, as no saddle converged", "neighbours_at_the_top_Å": "O 1.93, O 2.01, O 2.05, O 2.12, O 2.12, O 2.13, Si 2.44", "next_site_eV": 1.42, "neighbours_there_Å": "O 1.99, O 1.99, O 2.03, O 2.06, O 2.07, O 2.10", "guest_moves_Å": 2.4, "film's_largest_move_Å": 1.7, "lesser_sites_passed": 2}, {"top_eV": 4.06, "neighbours_at_the_top_Å": "O 1.87, O 2.01, O 2.05, O 2.06, O 2.06", "next_site_eV": 1.41, "neighbours_there_Å": "O 1.89, O 1.95, O 1.95, O 2.00, O 2.19", "guest_moves_Å": 3.2, "film's_largest_move_Å": 3.9, "lesser_sites_passed": 5}, {"top_eV": 4.76, "top_is": "the highest point of a pull or a band, as no saddle converged", "neighbours_at_the_top_Å": "O 1.94, O 1.96, O 2.00, O 2.12, O 2.20, O 2.53, O 2.70", "next_site_eV": 1.91, "neighbours_there_Å": "O 1.90, O 2.03, O 2.04, O 2.05, O 2.11, O 2.12", "guest_moves_Å": 4.8, "film's_largest_move_Å": 4.0, "lesser_sites_passed": 11}, {"top_eV": 4.05, "neighbours_at_the_top_Å": "O 1.93, O 2.03, O 2.06, O 2.08, O 2.12, O 2.52", "next_site_eV": 3.51, "neighbours_there_Å": "O 1.98, O 2.00, O 2.00, O 2.03, O 2.15, O 2.26", "guest_moves_Å": 2.3, "film's_largest_move_Å": 1.1, "lesser_sites_passed": 2}], "film's_bonds_changed_at_the_end": {"broken": {"Zn–O": 31}, "made": {"Zn–O": 32}}, "lasting_change_in_the_film_eV": -0.6}}, "cell 2": {"search": "5 paths that a learned potential proposed, 246 pulls and 13 bands met 258 sites and 36 converged saddles, in 18,061 force calls, of which the last 2,880 gained little or nothing.", "barrier_eV": {"r²SCAN+rVV10": 6.29, "PBEsol": 5.92, "HSE06": 6.69, "DD-PBE0": 6.88}, "r²SCAN": {"lowest_site": {"film's_bonds_changed": {"broken": {"Zn–O": 31}, "made": {"Zn–O": 27}}, "neighbours_Å": "O 1.97, O 2.00, O 2.00, O 2.04, O 2.05, O 2.07", "guest's_Bader_charge_e": 2.31, "cell's_moment_μB": 3.0, "guest's_Hirshfeld_moment_μB": 2.27, "highest_filled_level": {"over_the_film's_valence_edge_eV": 0.11, "share_on_the_guest": 0.56}, "film's_strain_energy_eV": 9.36, "atoms_within_3.6_Å_of_the_guest_xyz": "O -1.92 -0.26 -0.32; O 0.12 -1.93 0.47; O 1.90 0.48 0.42; O -0.39 0.25 1.98; O 0.27 1.95 -0.59; O 0.32 -0.49 -1.99; Si 1.82 2.07 -0.03; Zn -1.93 -2.27 0.00; Zn 1.75 0.39 2.52; Si -2.85 0.99 -0.84; Si 1.39 -2.54 1.33; Si 0.12 -2.07 -2.45; Si -1.47 -0.69 2.83; Zn -0.66 1.10 -3.09; O 1.80 -1.54 2.54; O -2.56 2.43 -0.14; O -2.70 -1.25 1.93"}, "highest_top": {"distance_from_the_lowest_site_Å": 3.0, "film's_bonds_changed_since_then": {"broken": {"Zn–O": 27}, "made": {"Zn–O": 24}}, "neighbours_Å": "O 1.98, O 2.01, O 2.03, O 2.17, O 2.25, O 2.74, Zn 3.00", "guest's_Bader_charge_e": 2.07, "cell's_moment_μB": 3.0, "guest's_Hirshfeld_moment_μB": 2.35, "lowest_empty_level": {"over_the_film's_valence_edge_eV": 0.56, "share_on_the_guest": 0.56}, "film's_strain_energy_eV": 11.26, "atoms_within_3.6_Å_of_the_guest_xyz": "O -0.60 -1.73 0.77; O -1.42 0.83 1.16; O 0.72 1.72 0.79; O 2.08 0.37 -0.48; O 1.02 -1.56 -1.25; Si -0.77 2.39 0.84; O -1.67 -1.08 -1.89; Si 2.06 -0.44 -1.91; Zn -0.46 -2.75 -0.96; Zn -0.05 2.03 -2.20; O -1.16 2.77 -0.70; O 1.07 0.44 -2.94; Si -1.76 -1.93 1.94; Zn -0.83 0.71 3.32; Zn 2.49 2.45 -0.01; O 2.24 -1.27 2.39"}, "hops": [{"top_eV": 4.23, "top_is": "the highest point of a pull or a band, as no saddle converged", "neighbours_at_the_top_Å": "O 1.97, O 1.99, O 2.03, O 2.04, O 2.08, O 2.12", "next_site_eV": 1.91, "neighbours_there_Å": "O 1.95, O 2.01, O 2.02, O 2.03, O 2.06, O 2.10", "guest_moves_Å": 0.6, "film's_largest_move_Å": 1.8, "lesser_sites_passed": 2}, {"top_eV": 3.94, "top_is": "the highest point of a pull or a band, as no saddle converged", "neighbours_at_the_top_Å": "O 1.91, O 1.94, O 2.01, O 2.01, O 2.34", "next_site_eV": 1.83, "neighbours_there_Å": "O 1.96, O 2.01, O 2.03, O 2.05, O 2.09, O 2.20", "guest_moves_Å": 1.8, "film's_largest_move_Å": 1.8}, {"top_eV": 6.2, "top_is": "the highest point of a pull or a band, as no saddle converged", "neighbours_at_the_top_Å": "O 1.90, O 1.99, O 2.02, O 2.15, O 2.27, O 2.48", "next_site_eV": 5.1, "neighbours_there_Å": "O 1.96, O 1.97, O 1.98, O 2.03, O 2.11", "guest_moves_Å": 1.7, "film's_largest_move_Å": 2.3}, {"top_is": "the highest point of a pull or a band, as no saddle converged", "neighbours_at_the_top_Å": "O 1.98, O 2.01, O 2.03, O 2.17, O 2.25, O 2.74, Zn 3.00", "next_site_eV": 2.46, "neighbours_there_Å": "O 1.94, O 1.98, O 2.02, O 2.07, O 2.09", "guest_moves_Å": 1.9, "film's_largest_move_Å": 1.3}, {"top_eV": 5.77, "neighbours_at_the_top_Å": "O 1.83, O 1.96, O 1.96, O 2.02, O 2.53", "next_site_eV": 0.96, "neighbours_there_Å": "O 1.95, O 1.98, O 2.02, O 2.05, O 2.12, O 2.21", "guest_moves_Å": 3.7, "film's_largest_move_Å": 3.1, "lesser_sites_passed": 6}, {"top_eV": 3.95, "neighbours_at_the_top_Å": "O 1.88, O 1.89, O 1.92, O 2.02", "next_site_eV": 1.71, "neighbours_there_Å": "O 1.97, O 2.05, O 2.05, O 2.06, O 2.07, O 2.11", "guest_moves_Å": 2.7, "film's_largest_move_Å": 3.0, "lesser_sites_passed": 2}], "film's_bonds_changed_at_the_end": {"broken": {"Zn–O": 32}, "made": {"Zn–O": 30}}, "lasting_change_in_the_film_eV": 0.91}}}, "doubts": ["Some of these results are doubtful; see the notes after them."], "notes_on_the_results": {"doubts": ["The highest top in cell 1 is the highest point of a pull or a band, as no saddle converged, so it's rough, and more often too high than too low.", "The highest top in cell 2 is the highest point of a pull or a band, as no saddle converged, so it's rough, and more often too high than too low."]}, "run_times": ["further relaxations at one charge, in r²SCAN at the searches' cutoff, in our DFT code, 2 runs (113 atoms): 152 to 181 s each on one H100.", "a stretch of the search for hops, in r²SCAN at the searches' cutoff, in our DFT code, 8 runs (113 atoms): 508 to 4,221 s each on one H100.", "searches for saddles and their ends with a learned potential, and not DFT, 6 runs (113 atoms): 468 to 853 s each on one shared H100.", "saddles from proposed paths, in r²SCAN at the searches' cutoff, in our DFT code, 2 runs (113 atoms): 323 to 568 s each on one H100.", "relaxations of the film with the guest taken out, in r²SCAN at the searches' cutoff, in our DFT code, 3 runs (112 atoms): 578 to 958 s each on 4 vCPUs (AMD EPYC 9755).", "single points in r²SCAN, with the search for lower states, in our DFT code, 9 runs (112 to 113 atoms): 111 to 1,139 s each on 8 vCPUs (AMD EPYC 9755).", "single points in r²SCAN, then r²SCAN+rVV10, then PBEsol, with the search for lower states, in our DFT code, 6 runs (113 atoms): 183 to 366 s each on 8 vCPUs (AMD EPYC 9755).", "single points in HSE06, then DD-PBE0, with the search for lower states, in our DFT code, 6 runs (113 atoms): 33 to 51 s each on one H100."]}